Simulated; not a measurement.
{"material": "amorphous P₀.₆Zr₀.₄O₂.₃ on monolayer WS₂", "family": "amorphous insulators on monolayer channels", "design": {"channel": "WS2", "host": "P", "guest": "Zr", "share": 0.4, "nitrogen": 0}, "what": "one periodic stack of amorphous P₀.₆Zr₀.₄O₂.₃ and monolayer WS₂, with two interfaces", "formula": "W12Zr15H8O89P22S24", "method": "A stack is periodic, with one perfect trigonal prismatic sheet of 12 formula units between the two faces of a film of the insulator. The film was melted and quenched alone by the learned potential PET-MAD, with every mass set to 25 u, and four hydrogens on each face, which extra anions balance (two H₂O in an oxide). Restraints kept it within 21 Å, the anions apart, and each hydrogen on an anion near its face. That potential, with D3's dispersion, laid the sheet on the film and set the stack's height. Then r²SCAN+rVV10 relaxed its atoms for up to about eight steps at Γ, and r²SCAN at one other k-point lined up the sheet and the film's middle by the potentials at their atoms. The insulator's edges are medians over 6 cells of the glass alone, which PET-MAD quenched and r²SCAN relaxed. They are from PBE0 with 1/ε∞ of exact exchange, in one snapshot of PET-MAD's zero-point and 300 K vibrations. The sheet is cut from the 2H crystal, as r²SCAN+rVV10 relaxes that. Its edges are the free sheet's in HSE06, each moved as spin–orbit coupling moves r²SCAN's. The code is our DFT code, but for the crystal, the spin–orbit shifts and the glass's ε∞, which are VASP's.", "check_against_measurements": {"summary": "This method failed its check, against 20 barriers for holes by photoemission on MoS₂ and WS₂ of one or more layers. A change of insulator was 1.31 eV off (root mean square), where 0.5 was allowed and predicting no change gives 1.28. The values were 1.0 eV off, and the worst, one each of TiO₂ and ZnO, 2.5 eV. Three changes of channel on silica were 0.95 eV off, against 0.57. Six conduction edges by internal photoemission were from 0.4 eV too low to 1.4 eV too high. These figures are from before hydrogen was tethered to the anions in the melt. The channel's gap, which the barrier for electrons subtracts, is unchecked, as are the density, the permittivity and the bonds.", "properties": {}}, "caveats": ["The barriers rest on the dipoles of the film's faces, which the potential and the assumed amount of hydrogen set, and the standard errors leave that out. The potential feels no long-range field, and nothing keeps a film unpolarised. So a stack's barriers are for the film's middle, between faces whose own can differ by 2 eV. An insulator that is grown on a sheet may meet it quite differently, and its screening of the sheet's gap isn't included.", "A stack has a gap if r²SCAN gives it over 0.3 eV at its one k-point. The others are averaged in, and the mean is unsound if they are the majority.", "By our own rule, a cell is partly crystallised if its cations' strongest Bragg peak is over half a perfect crystal's. Glassy ones have 0.15 to 0.4 of it, and some lie between.", "The hybrid's gaps of these glasses can miss those of real films by about 2 eV either way. Silica's is 9.9 eV against a measured 8.9 (Afanas'ev and Stesmans, 2000).", "The quick quench leaves defects in some films, such as molecules of water, or silicon with under four anions."], "this_stack": {"electron_barrier_ev": 1.607, "hole_barrier_ev": 3.884, "r2scan_gap_at_one_k_point_ev": 2.471}, "mean_of_all_stacks": {"electron_barrier_ev": 1.381, "hole_barrier_ev": 4.11, "percent_with_a_gap": 100.0}, "partly_crystallised": false, "strongest_bragg_peak_of_the_cations": 0.252, "closest_pair_across_without_hydrogen": {"atoms": "S–O", "angstrom": 2.87}, "hydrogens_on_no_anion": 0, "oxygens_with_two_or_more_hydrogens": 2, "quench_ps": 14.4, "structure_from_learned_potential": {"lattice_angstrom": [[10.97, 0.0, 0.0], [-5.485, 9.5, 0.0], [0.0, 0.0, 26.643]], "sites_fractional": [["W", 0.1657, 0.6814, 0.0562], ["S", 0.832, 0.348, 0.9997], ["S", 0.8343, 0.3505, 0.1164], ["W", 0.3329, 0.0145, 0.0574], ["S", 0.9988, 0.6811, 0.9973], ["S", 0.999, 0.6832, 0.1135], ["W", 0.1663, 0.1814, 0.0572], ["S", 0.8317, 0.8482, 0.9976], ["S", 0.8326, 0.8471, 0.1151], ["W", 0.3321, 0.5139, 0.0568], ["S", 0.9988, 0.1814, 0.9986], ["S", 0.9989, 0.181, 0.1157], ["W", 0.4988, 0.8479, 0.0569], ["S", 0.1652, 0.5135, 0.9983], ["S", 0.1662, 0.5161, 0.1155], ["W", 0.499, 0.3475, 0.0575], ["S", 0.1677, 0.0163, 0.9985], ["S", 0.1648, 0.0134, 0.1156], ["W", 0.6658, 0.6812, 0.0565], ["S", 0.3332, 0.3472, 0.9984], ["S", 0.3323, 0.3484, 0.1158], ["W", 0.8322, 0.0139, 0.0571], ["S", 0.4987, 0.6807, 0.9981], ["S", 0.4991, 0.6816, 0.1148], ["W", 0.667, 0.1813, 0.0585], ["S", 0.3329, 0.8491, 0.9981], ["S", 0.3313, 0.8467, 0.1153], ["W", 0.8323, 0.5154, 0.0569], ["S", 0.5024, 0.1813, 0.0004], ["S", 0.499, 0.1812, 0.1167], ["W", 0.9989, 0.8486, 0.0559], ["S", 0.6649, 0.5133, 0.9982], ["S", 0.6659, 0.5156, 0.1154], ["W", 0.9994, 0.3483, 0.0575], ["S", 0.6661, 0.0158, 0.9989], ["S", 0.666, 0.0132, 0.1161], ["O", 0.3502, 0.2379, 0.6566], ["Zr", 0.3992, 0.2458, 0.4313], ["O", 0.1207, 0.7829, 0.5385], ["P", 0.8566, 0.8188, 0.6115], ["O", 0.282, 0.4534, 0.6506], ["O", 0.5383, 0.9095, 0.2893], ["O", 0.8643, 0.4745, 0.2706], ["O", 0.5207, 0.3575, 0.2731], ["O", 0.9334, 0.7382, 0.5986], ["P", 0.7735, 0.4873, 0.6884], ["O", 0.6167, 0.3388, 0.4625], ["P", 0.1321, 0.4327, 0.65], ["O", 0.6066, 0.8218, 0.7753], ["P", 0.6196, 0.2845, 0.5172], ["O", 0.0036, 0.971, 0.8478], ["P", 0.6686, 0.8031, 0.564], ["O", 0.054, 0.1805, 0.2611], ["O", 0.9805, 0.8606, 0.7544], ["O", 0.7729, 0.5232, 0.8366], ["O", 0.8722, 0.0434, 0.7523], ["O", 0.9831, 0.726, 0.2977], ["O", 0.1553, 0.2939, 0.5059], ["O", 0.3164, 0.304, 0.5741], ["P", 0.4625, 0.961, 0.4366], ["P", 0.4919, 0.2397, 0.3105], ["O", 0.2087, 0.9975, 0.7957], ["O", 0.2829, 0.8652, 0.2382], ["O", 0.3051, 0.28, 0.845], ["O", 0.7434, 0.6775, 0.7803], ["O", 0.7969, 0.6371, 0.2321], ["O", 0.4683, 0.5557, 0.223], ["P", 0.1092, 0.9202, 0.8446], ["O", 0.5206, 0.6443, 0.7047], ["O", 0.8291, 0.2471, 0.8037], ["O", 0.816, 0.137, 0.6371], ["O", 0.5306, 0.4704, 0.4165], ["O", 0.4187, 0.4026, 0.4946], ["O", 0.9928, 0.5858, 0.3708], ["Zr", 0.6501, 0.5506, 0.4866], ["P", 0.923, 0.6219, 0.2493], ["O", 0.6897, 0.8024, 0.2716], ["O", 0.6219, 0.4499, 0.6786], ["O", 0.7997, 0.061, 0.2756], ["O", 0.8742, 0.6433, 0.6952], ["P", 0.7589, 0.1515, 0.8494], ["Zr", 0.8339, 0.3081, 0.5938], ["O", 0.3967, 0.0904, 0.2898], ["P", 0.3057, 0.3971, 0.5311], ["O", 0.7811, 0.4299, 0.7423], ["Zr", 0.4303, 0.4366, 0.6886], ["O", 0.8636, 0.6644, 0.5087], ["O", 0.7245, 0.7249, 0.8678], ["O", 0.3719, 0.9005, 0.6186], ["O", 0.211, 0.1069, 0.4763], ["O", 0.2182, 0.2714, 0.4162], ["O", 0.4227, 0.8062, 0.7145], ["Zr", 0.3226, 0.9491, 0.5527], ["O", 0.6206, 0.7101, 0.5182], ["O", 0.7458, 0.2615, 0.5217], ["O", 0.825, 0.2369, 0.8991], ["O", 0.4164, 0.175, 0.9012], ["O", 0.052, 0.3322, 0.6939], ["O", 0.9461, 0.3126, 0.3023], ["O", 0.7469, 0.6778, 0.4205], ["O", 0.5876, 0.112, 0.7153], ["O", 0.1691, 0.8601, 0.36], ["O", 0.4156, 0.8669, 0.3894], ["Zr", 0.951, 0.1136, 0.6855], ["Zr", 0.9286, 0.6464, 0.7737], ["O", 0.2046, 0.9346, 0.7045], ["O", 0.6448, 0.417, 0.5467], ["O", 0.6206, 0.0113, 0.4446], ["P", 0.0841, 0.713, 0.3382], ["O", 0.5993, 0.8834, 0.5784], ["Zr", 0.6132, 0.5794, 0.2693], ["Zr", 0.8167, 0.9006, 0.8035], ["P", 0.6943, 0.6051, 0.8332], ["O", 0.7714, 0.0204, 0.8526], ["Zr", 0.2334, 0.7651, 0.692], ["O", 0.0392, 0.6675, 0.2126], ["P", 0.6487, 0.5745, 0.3807], ["O", 0.704, 0.9261, 0.3562], ["O", 0.2357, 0.0509, 0.5887], ["O", 0.6242, 0.1833, 0.6082], ["O", 0.8271, 0.4219, 0.6514], ["Zr", 0.8121, 0.0827, 0.4101], ["Zr", 0.8325, 0.3907, 0.3428], ["O", 0.9109, 0.9058, 0.6568], ["O", 0.1968, 0.6921, 0.3107], ["O", 0.3235, 0.5317, 0.547], ["O", 0.8418, 0.8997, 0.5634], ["P", 0.9446, 0.175, 0.3004], ["O", 0.1308, 0.1108, 0.7263], ["Zr", 0.3585, 0.8981, 0.3184], ["O", 0.6287, 0.2427, 0.3263], ["O", 0.0492, 0.371, 0.6019], ["O", 0.4365, 0.0829, 0.4227], ["P", 0.1314, 0.9812, 0.7424], ["O", 0.5298, 0.5012, 0.8327], ["O", 0.6883, 0.7137, 0.61], ["Zr", 0.5877, 0.0228, 0.647], ["O", 0.8337, 0.2621, 0.3965], ["Zr", 0.645, 0.2295, 0.7727], ["O", 0.9622, 0.1246, 0.3509], ["O", 0.7197, 0.5098, 0.3496], ["O", 0.4972, 0.2819, 0.7897], ["O", 0.4742, 0.1542, 0.525], ["O", 0.6637, 0.8996, 0.6843], ["O", 0.1104, 0.6743, 0.7484], ["O", 0.3837, 0.8928, 0.4855], ["O", 0.5778, 0.621, 0.342], ["P", 0.9679, 0.6698, 0.5477], ["P", 0.5583, 0.7923, 0.7213], ["P", 0.4159, 0.3553, 0.8073], ["O", 0.9736, 0.1009, 0.4558], ["O", 0.3673, 0.3957, 0.7591], ["O", 0.152, 0.5816, 0.6564], ["P", 0.6776, 0.9148, 0.2998], ["O", 0.4148, 0.2562, 0.3557], ["P", 0.1334, 0.1857, 0.4614], ["O", 0.9467, 0.5303, 0.5626], ["O", 0.6061, 0.1231, 0.8439], ["O", 0.1007, 0.1552, 0.6264], ["O", 0.0353, 0.7615, 0.8363], ["P", 0.2445, 0.18, 0.6136], ["O", 0.2057, 0.9519, 0.8893], ["H", 0.1499, 0.2484, 0.2701], ["H", 0.3, 0.9482, 0.2201], ["H", 0.4587, 0.6252, 0.2041], ["H", 0.1885, 0.7841, 0.2272], ["H", 0.4913, 0.1719, 0.8827], ["H", 0.8775, 0.2024, 0.9177], ["H", 0.3814, 0.2295, 0.8813], ["H", 0.3026, 0.0522, 0.8948]]}, "structure_after_r2scan": {"lattice_angstrom": [[10.97, 0.0, 0.0], [-5.485, 9.5, 0.0], [0.0, 0.0, 26.643]], "sites_fractional": [["W", 0.1644, 0.7281, 0.0584], ["S", 0.8313, 0.395, 0.0008], ["S", 0.8332, 0.3968, 0.1187], ["W", 0.3323, 0.0624, 0.0589], ["S", 0.9978, 0.7276, 0.9991], ["S", 0.9987, 0.7311, 0.1166], ["W", 0.1653, 0.2281, 0.0586], ["S", 0.8308, 0.895, 0.9993], ["S", 0.8328, 0.8947, 0.1175], ["W", 0.3313, 0.561, 0.0587], ["S", 0.9975, 0.2282, 0.0002], ["S", 0.9985, 0.2278, 0.1177], ["W", 0.4984, 0.8949, 0.0593], ["S", 0.1646, 0.5609, 0.9998], ["S", 0.1657, 0.5623, 0.1177], ["W", 0.4985, 0.3954, 0.0596], ["S", 0.1669, 0.0631, 0.9994], ["S", 0.1644, 0.0611, 0.1174], ["W", 0.6655, 0.7284, 0.0587], ["S", 0.3328, 0.3949, 0.9999], ["S", 0.3301, 0.3938, 0.1178], ["W", 0.8311, 0.0609, 0.0591], ["S", 0.4984, 0.7284, 0.0001], ["S", 0.4982, 0.7276, 0.1177], ["W", 0.6662, 0.2289, 0.0602], ["S", 0.3326, 0.8954, 0.0], ["S", 0.3308, 0.8947, 0.1173], ["W", 0.8321, 0.5623, 0.0591], ["S", 0.5016, 0.2306, 0.0017], ["S", 0.498, 0.2281, 0.1188], ["W", 0.9986, 0.8956, 0.0577], ["S", 0.6647, 0.5611, 0.0001], ["S", 0.6654, 0.5623, 0.1179], ["W", 0.9985, 0.3955, 0.0593], ["S", 0.664, 0.0618, 0.0008], ["S", 0.6653, 0.0606, 0.1186], ["O", 0.3447, 0.2212, 0.6587], ["Zr", 0.4067, 0.2347, 0.4305], ["O", 0.1207, 0.7711, 0.5375], ["P", 0.8568, 0.8088, 0.6124], ["O", 0.2771, 0.4402, 0.6512], ["O", 0.5437, 0.9018, 0.2866], ["O", 0.8598, 0.4544, 0.2719], ["O", 0.5379, 0.3542, 0.2742], ["O", 0.9392, 0.7343, 0.5989], ["P", 0.7636, 0.4743, 0.6878], ["O", 0.6221, 0.3321, 0.4622], ["P", 0.1281, 0.4225, 0.6496], ["O", 0.5984, 0.8132, 0.7749], ["P", 0.6223, 0.2745, 0.5166], ["O", 0.9951, 0.9613, 0.8444], ["P", 0.6656, 0.7878, 0.5653], ["O", 0.0615, 0.1626, 0.2619], ["O", 0.9761, 0.8495, 0.7516], ["O", 0.769, 0.5152, 0.8354], ["O", 0.8638, 0.0329, 0.7508], ["O", 0.9881, 0.7068, 0.2968], ["O", 0.1567, 0.2654, 0.5076], ["O", 0.3249, 0.2983, 0.5769], ["P", 0.4689, 0.9489, 0.4353], ["P", 0.5032, 0.2311, 0.3099], ["O", 0.2028, 0.9862, 0.7956], ["O", 0.2807, 0.8551, 0.2382], ["O", 0.3149, 0.2617, 0.8495], ["O", 0.7388, 0.6695, 0.7793], ["O", 0.8038, 0.6228, 0.2309], ["O", 0.4632, 0.5494, 0.2235], ["P", 0.1014, 0.91, 0.8453], ["O", 0.5092, 0.626, 0.7078], ["O", 0.8273, 0.2411, 0.8027], ["O", 0.812, 0.1226, 0.6367], ["O", 0.5313, 0.4639, 0.417], ["O", 0.4194, 0.3846, 0.4949], ["O", 0.0058, 0.5701, 0.3692], ["Zr", 0.6494, 0.5392, 0.487], ["P", 0.9256, 0.6004, 0.2487], ["O", 0.6933, 0.7928, 0.2691], ["O", 0.6106, 0.4343, 0.68], ["O", 0.8047, 0.0525, 0.2761], ["O", 0.8628, 0.6307, 0.693], ["P", 0.7584, 0.1465, 0.8488], ["Zr", 0.8299, 0.2951, 0.5939], ["O", 0.4026, 0.0839, 0.2886], ["P", 0.3056, 0.3786, 0.531], ["O", 0.7776, 0.4198, 0.7414], ["Zr", 0.4182, 0.4179, 0.6922], ["O", 0.8628, 0.6564, 0.51], ["O", 0.719, 0.7167, 0.8664], ["O", 0.3672, 0.8888, 0.6167], ["O", 0.2169, 0.0849, 0.4744], ["O", 0.2215, 0.2543, 0.4171], ["O", 0.4166, 0.7943, 0.7122], ["Zr", 0.3228, 0.9398, 0.5504], ["O", 0.6164, 0.6938, 0.52], ["O", 0.7476, 0.2501, 0.5209], ["O", 0.8189, 0.2365, 0.8974], ["O", 0.4195, 0.1408, 0.8983], ["O", 0.0461, 0.3229, 0.6935], ["O", 0.9614, 0.3019, 0.3032], ["O", 0.7508, 0.6683, 0.4223], ["O", 0.5857, 0.0989, 0.7128], ["O", 0.1736, 0.8458, 0.3583], ["O", 0.4213, 0.8567, 0.3879], ["Zr", 0.9499, 0.1043, 0.6856], ["Zr", 0.9245, 0.6383, 0.7723], ["O", 0.2046, 0.9299, 0.7038], ["O", 0.6472, 0.4049, 0.5472], ["O", 0.6252, 0.9935, 0.4447], ["P", 0.0927, 0.6981, 0.3366], ["O", 0.5941, 0.8665, 0.5789], ["Zr", 0.6179, 0.5722, 0.2639], ["Zr", 0.81, 0.8922, 0.8033], ["P", 0.6909, 0.597, 0.8323], ["O", 0.771, 0.0158, 0.8526], ["Zr", 0.2292, 0.7582, 0.6895], ["O", 0.0416, 0.6392, 0.2126], ["P", 0.6593, 0.5593, 0.3824], ["O", 0.7031, 0.9087, 0.3545], ["O", 0.236, 0.0417, 0.5873], ["O", 0.6197, 0.1656, 0.6059], ["O", 0.814, 0.4058, 0.6507], ["Zr", 0.8163, 0.0609, 0.4091], ["Zr", 0.8401, 0.3741, 0.3439], ["O", 0.9109, 0.8973, 0.6572], ["O", 0.2083, 0.682, 0.3091], ["O", 0.3164, 0.512, 0.5443], ["O", 0.8379, 0.8874, 0.5642], ["P", 0.9534, 0.1614, 0.3004], ["O", 0.1266, 0.1022, 0.7272], ["Zr", 0.3646, 0.8905, 0.3162], ["O", 0.6361, 0.2257, 0.3252], ["O", 0.0459, 0.3594, 0.6015], ["O", 0.4493, 0.075, 0.4217], ["P", 0.1277, 0.9714, 0.7424], ["O", 0.5266, 0.4915, 0.8318], ["O", 0.6891, 0.7004, 0.6112], ["Zr", 0.5847, 0.0066, 0.6461], ["O", 0.8371, 0.2401, 0.3963], ["Zr", 0.6425, 0.2174, 0.7702], ["O", 0.9647, 0.1039, 0.3505], ["O", 0.7301, 0.481, 0.3625], ["O", 0.498, 0.2742, 0.7876], ["O", 0.4762, 0.1447, 0.5228], ["O", 0.6556, 0.8784, 0.683], ["O", 0.1055, 0.6669, 0.7456], ["O", 0.3861, 0.8814, 0.4838], ["O", 0.6038, 0.6068, 0.339], ["P", 0.9679, 0.6608, 0.5482], ["P", 0.5498, 0.7771, 0.7213], ["P", 0.4149, 0.3419, 0.809], ["O", 0.978, 0.078, 0.4552], ["O", 0.3524, 0.3759, 0.7629], ["O", 0.1496, 0.5718, 0.6552], ["P", 0.6815, 0.9046, 0.2979], ["O", 0.4278, 0.2492, 0.3556], ["P", 0.1373, 0.1629, 0.4612], ["O", 0.9451, 0.5212, 0.5638], ["O", 0.6032, 0.1117, 0.8409], ["O", 0.1002, 0.1452, 0.6253], ["O", 0.0263, 0.7516, 0.8342], ["P", 0.2443, 0.1685, 0.614], ["O", 0.1889, 0.9427, 0.891], ["H", 0.1416, 0.2554, 0.2561], ["H", 0.3036, 0.932, 0.2155], ["H", 0.4544, 0.6124, 0.2003], ["H", 0.1924, 0.7688, 0.2265], ["H", 0.4917, 0.1338, 0.8786], ["H", 0.8738, 0.2114, 0.9192], ["H", 0.3846, 0.2012, 0.8797], ["H", 0.3242, 0.0434, 0.8977]]}, "definitions": "The barrier for holes is the channel's valence edge less the insulator's, and that for electrons is the insulator's conduction edge less the channel's. By our own rule, the glass's valence edge passes over one filled level for every 20 anions, which in oxides usually puts it 0.2 to 0.7 eV under the highest, and with nitrogen can put it further. Its conduction edge passes over up to as many empty levels that are spread over fewer than ten atoms.", "run_times": ["r²SCAN and HSE06 on the channel in our DFT code, 2 runs (3 to 12 atoms): 22 to 28 s each on 16 vCPUs (AMD EPYC, Intel Xeon).", "melt, quench and vibrations of the glass with PET-MAD, 6 runs (99 atoms): 1,820 to 2,513 s each on 4 vCPUs (AMD EPYC).", "r²SCAN relaxation of the glass in our DFT code, 6 runs (99 atoms): 142 to 941 s each on 16 vCPUs (AMD EPYC, Intel Xeon).", "levels of the glass in our DFT code, once with HSE06 and twice with dielectric-dependent PBE0, 6 runs (99 atoms): 174 to 318 s each on 16 vCPUs (AMD EPYC).", "melt and quench of the film with PET-MAD, 16 runs (134 atoms): 1,453 to 2,413 s each on 4 vCPUs (AMD EPYC, Intel Xeon).", "relaxation of the sheet on the film with PET-MAD and D3, 16 runs (170 atoms): 520 to 1,025 s each on 4 vCPUs (AMD EPYC).", "r²SCAN+rVV10 relaxation of the stack in our DFT code, 16 runs (170 atoms): 60 to 242 s each on 16 vCPUs (AMD EPYC, Intel Xeon)."]}